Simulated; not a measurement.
{"formula": "CuZnGaSe3", "space_group": "Cm", "property": "point defect", "of": {"defect": "F on Se's site", "site": ["Se", "2a", 0.4996, 0, 0.763]}, "method": {"name": "HSE06 supercell at one k-point, with the atoms held where r²SCAN left them after a search in PBEsol, and corrected for its size", "program": "VASP 6.6.1, with our DFT code for the band gap and the permittivities, our DFT code for the step to the valence-band top, and pydefect 0.10.1 for the correction", "known_error": "Twenty donors' levels were 0.13 eV from measured ones on average, but the eight deeper than 0.1 eV were 0.3 off and the worst 1.2. Any check of this hybrid's levels against measurement, here or in the notes, used r²SCAN's step from the supercell's highest filled level to the valence-band top. None was repeated with the hybrid's own step, which is used here. That step is calculated in our DFT code, and is taken to be the same in VASP."}, "notes": ["Charges from +1 to −1 were calculated, in a supercell of 48 atoms whose images lie 9.7 Å apart. There, at one mean-value k-point, away from Γ, VASP relaxed 14 defect structures with PBEsol, and then, with r²SCAN, the best at each charge that the defect held. A relaxation stops, often at its first step in the second functional, once it is predicted to gain under 4 meV more in the first or 8 meV in the second, and that gain is counted. One that runs out of steps may have up to 50 meV left. The size correction (after Kumagai and Oba) uses a static permittivity of 10.3 to 10.9 by axis, from our DFT code's perturbation theory with r²SCAN. That functional gives this crystal a direct gap of only 0.43 eV, so the permittivity is a rough one, from a coarse k-mesh that avoids the points of high symmetry. Of three sites it is on the one that is lowest at a charge of +1, by 0.23 and 0.26 eV in PBEsol. Its other charges were started only there, and on another site its levels may differ.", "Only the nearest neighbours are listed, so longer bonds may be left out.", "The remaining notes are on the crystal's structure and ground state.", "r²SCAN puts Cu's and Ag's filled d levels too high, so such a compound's gap is typically 0.6 to 1.1 eV too narrow, and can close."], "values": {"host_band_gap_eV": 1.19, "stable_charges": [1, -1], "transition_levels": [{"charges": "+1/-1", "above_valence_band_eV": 1.05, "below_conduction_band_eV": 0.15}]}, "structure": {"cell": {"a": 13.153, "b": 3.971, "c": 5.63, "beta": 115.33}, "sites": [["Cu", "2a", 0, 0, 0], ["Zn", "2a", 0.3358, 0, 0.3422], ["Ga", "2a", 0.6635, 0, 0.6838], ["Se", "2a", 0.1636, 0, 0.4212], ["Se", "2a", 0.4996, 0, 0.763], ["Se", "2a", 0.8347, 0, 0.0857]], "relaxed_in": "r²SCAN", "starting_structure": "a calculated one from the Materials Project"}, "ground_state": {"method": "r²SCAN", "program": "our DFT code", "energy_above_hull_meV_per_atom": 15, "magnetic_order": "none"}, "notes_on_the_results": {"notes": ["VASP then ran HSE06 on three of the defect's structures and on the perfect cell, with the atoms held. Those are the states that were stable in r²SCAN or might become so, and the hybrid hasn't tested any other charge. The valence-band top is the perfect cell's highest level, moved by HSE06's own step from its k-point to the true top, and the gap of 1.2 eV is HSE06's by our DFT code. The step from the perfect cell's highest filled level to the valence-band top is 0.52 eV, by two HSE06 runs in our DFT code on r²SCAN's structures: the perfect supercell at its one k-point, and the crystal's own cell on a k-mesh. Having only one k-point shifts that level, usually downwards through the exact exchange, and counting the step from it cancels that error.", "As the Fermi level rises through the gap, the defect's charge goes from +1 to −1. (+1/−1) lies 1.05 eV above the valence-band top and 0.15 eV below the conduction-band bottom. It takes more than one electron at once (negative U), and there the charge 0 lies 0.13 eV higher by a hydrogen-like estimate.", "Counting from the valence-band top, the study from r²SCAN's energies, in the same gap, has (+1/−1) at 0.94 eV.", "At a charge of +1, it has 1 Ga at 1.90 Å and 1 Zn at 2.14 Å, where Se had 1 Ga at 2.38 Å, 2 Cu at 2.39 Å and 1 Zn at 2.43 Å (of which 2 Cu are now 3.47 Å away), and lies 0.8 Å off the site. At a charge of −1, it has 1 Zn at 1.97 Å, 1 Ga at 2.09 Å and 1 Cu at 2.58 Å, where Se had 1 Ga at 2.38 Å, 2 Cu at 2.39 Å and 1 Zn at 2.43 Å (of which 1 Cu is now 3.38 Å away), and lies 0.9 Å off the site, and one Ga atom has moved 1.4 Å towards the defect's site."]}, "run_times": {"this_property": ["Our DFT code, r²SCAN single point (6 atoms, 64 k-points): 9 s on 4 vCPUs (AMD EPYC).", "Our DFT code, HSE06 single point with band energies (6 atoms, 135 k-points, bands at 3 k-points): 2.0 min on 16 vCPUs (AMD EPYC).", "Our DFT code, r²SCAN single point with band energies (6 atoms, 135 k-points, bands at 4 k-points): 13 s on 4 vCPUs (AMD EPYC).", "Our DFT code, r²SCAN DFPT permittivity and Born charges with their ground state (6 atoms, 72 k-points): 1.7 min on 16 vCPUs (AMD EPYC).", "Our DFT code, r²SCAN DFPT Γ-point phonons with their ground state (6 atoms, 72 k-points): 6.8 min on 16 vCPUs (AMD EPYC).", "pydefect, finite-size charge corrections, 18 runs: 2 to 3 s each on 4 vCPUs, summing to 43 s.", "Our DFT code, HSE06 single point of the perfect supercell for the step to the valence-band top (48 atoms, 1 k-point): 41 s on 16 vCPUs (Intel Xeon).", "Our DFT code, HSE06 single point with band edges for the step to the valence-band top (6 atoms, 175 k-points): 54 s on 16 vCPUs (Intel Xeon).", "Its runs, timed or not, include those on the perfect crystal, and the semilocal search for the defect's structures."]}}